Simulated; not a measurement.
{"formula": "C4H8N3O3P", "space_group": "P2_1", "property": "electric field gradients and quadrupole couplings", "method": {"name": "r²SCAN+rVV10", "program": "dft", "known_error": "In our tests on 74 crystals, 83 quadrupole couplings of various elements lay typically 10% from the measured ones, and within 25% four times in five, though small ones can be far off."}, "notes": ["The gradients are for atoms at rest. Vzz is the tensor's principal value of largest size. A coupling is the size of eQVzz/h, for the isotope's tabulated quadrupole moment Q (Stone, IAEA, INDC(NDS)-0833, 2021). A site's number counts its element's sites in the structure's order.", "Our tests had no ²H, and no ¹⁴N in a molecule. Where water or a CH₃, NH₃ or NH₄ group turns, a measured coupling is an average, and can be far smaller.", "The remaining notes are on the crystal's structure and ground state.", "In a crystal of molecules, the gap in r²SCAN+rVV10 was typically 35 to 45% narrower than by G₀W₀ in our tests."], "caution": "Some of these results are doubtful; see the notes after them.", "structure": {"cell": {"a": 4.38, "b": 16.748, "c": 4.761, "beta": 94.09}, "sites": [["C", "2a", 0.0502, 0, 0.4023], ["C", "2a", 0.0267, 0.1381, 0.7048], ["C", "2a", 0.1668, 0.622, 0.5348], ["C", "2a", 0.2333, 0.0796, 0.7868], ["H", "2a", 0.0122, 0.1931, 0.821], ["H", "2a", 0.0822, 0.4248, 0.9134], ["H", "2a", 0.0336, 0.297, 0.35], ["H", "2a", 0.23, 0.8903, 0.3123], ["H", "2a", 0.3342, 0.6662, 0.6104], ["H", "2a", 0.4035, 0.967, 0.7004], ["H", "2a", 0.3985, 0.0834, 0.9673], ["H", "2a", 0.538, 0.7773, 0.1038], ["P", "2a", 0.3394, 0.3182, 0.3189], ["O", "2a", 0.3474, 0.4024, 0.2044], ["O", "2a", 0.4766, 0.8037, 0.4057], ["O", "2a", 0.5534, 0.7565, 0.9055], ["N", "2a", 0.075, 0.9341, 0.254], ["N", "2a", 0.16, 0.5552, 0.683], ["N", "2a", 0.2423, 0.0119, 0.6367]], "relaxed_in": "r²SCAN+rVV10", "starting_structure": "a measured one from the Crystallography Open Database"}, "values": {"sites": {"C1": {"Vzz_1e21_V_per_m2": 2.26, "asymmetry": 0.84}, "C2": {"Vzz_1e21_V_per_m2": 2.08, "asymmetry": 0.18}, "C3": {"Vzz_1e21_V_per_m2": 4.55, "asymmetry": 0.5}, "C4": {"Vzz_1e21_V_per_m2": -3.78, "asymmetry": 1.0}, "H1": {"Vzz_1e21_V_per_m2": 2.92, "asymmetry": 0.06, "isotope": "2H", "quadrupole_coupling_size_MHz": 0.202, "highest_NQR_line_MHz": 0.154}, "H2": {"Vzz_1e21_V_per_m2": 2.8, "asymmetry": 0.2, "isotope": "2H", "quadrupole_coupling_size_MHz": 0.193, "highest_NQR_line_MHz": 0.155}, "H3": {"Vzz_1e21_V_per_m2": 1.65, "asymmetry": 0.02, "isotope": "2H", "quadrupole_coupling_size_MHz": 0.114, "highest_NQR_line_MHz": 0.086}, "H4": {"Vzz_1e21_V_per_m2": 2.92, "asymmetry": 0.2, "isotope": "2H", "quadrupole_coupling_size_MHz": 0.202, "highest_NQR_line_MHz": 0.162}, "H5": {"Vzz_1e21_V_per_m2": 2.67, "asymmetry": 0.04, "isotope": "2H", "quadrupole_coupling_size_MHz": 0.184, "highest_NQR_line_MHz": 0.14}, "H6": {"Vzz_1e21_V_per_m2": 1.82, "asymmetry": 0.27, "isotope": "2H", "quadrupole_coupling_size_MHz": 0.126, "highest_NQR_line_MHz": 0.103}, "H7": {"Vzz_1e21_V_per_m2": 2.67, "asymmetry": 0.05, "isotope": "2H", "quadrupole_coupling_size_MHz": 0.185, "highest_NQR_line_MHz": 0.141}, "H8": {"Vzz_1e21_V_per_m2": 2.36, "asymmetry": 0.09, "isotope": "2H", "quadrupole_coupling_size_MHz": 0.163, "highest_NQR_line_MHz": 0.126}, "P": {"Vzz_1e21_V_per_m2": 3.93, "asymmetry": 0.11}, "O1": {"Vzz_1e21_V_per_m2": 7.44, "asymmetry": 0.37, "isotope": "17O", "quadrupole_coupling_size_MHz": 4.6, "highest_NQR_line_MHz": 1.35}, "O2": {"Vzz_1e21_V_per_m2": 7.76, "asymmetry": 0.24, "isotope": "17O", "quadrupole_coupling_size_MHz": 4.81, "highest_NQR_line_MHz": 1.43}, "O3": {"Vzz_1e21_V_per_m2": 11.0, "asymmetry": 0.65, "isotope": "17O", "quadrupole_coupling_size_MHz": 6.83, "highest_NQR_line_MHz": 1.92}, "N1": {"Vzz_1e21_V_per_m2": -6.14, "asymmetry": 0.57, "Vzz_axis": "at 88° to the line to its nearest atom, an H", "isotope": "14N", "quadrupole_coupling_size_MHz": 3.03, "highest_NQR_line_MHz": 2.71}, "N2": {"Vzz_1e21_V_per_m2": -8.44, "asymmetry": 0.09, "Vzz_axis": "at 54° to its shortest bond (to C)", "isotope": "14N", "quadrupole_coupling_size_MHz": 4.17, "highest_NQR_line_MHz": 3.22}, "N3": {"Vzz_1e21_V_per_m2": 3.71, "asymmetry": 0.62, "Vzz_axis": "at 85° to the line to its nearest atom, an H", "isotope": "14N", "quadrupole_coupling_size_MHz": 1.84, "highest_NQR_line_MHz": 1.66}}}, "ground_state": {"method": "r²SCAN+rVV10", "program": "dft", "energy_above_hull_meV_per_atom": 176, "magnetic_order": "none"}, "notes_on_the_results": {"notes": ["By Löwdin's projections, N1's p orbital along the axis of Vzz holds 1.61 electrons, and the two across it 1.30 each on average; N2's p orbital along the axis of Vzz holds 1.61 electrons, and the two across it 1.17 each on average; N3's p orbital along the axis of Vzz holds 1.18 electrons, and the two across it 1.40 each on average. These counts move charge from anions to cations, so they compare only between sites with like neighbours, and to about 0.03 electron. In our tests such counts followed large changes of a gradient, but not always those of about 10%.", "Where the asymmetry is near 1, Vzz's sign and axis say little.", "The remaining notes are on the crystal's structure and ground state.", "Its volume ends 7% smaller than in the measured structure from which it began. The calculation leaves out thermal and zero-point expansion."]}, "run_times": {"this_property": ["r²SCAN+rVV10 single point with electric field gradients (38 atoms, 120 k-points): 15 s on 16 vCPUs (AMD EPYC).", "r²SCAN+rVV10 single point (38 atoms, 120 k-points): 17 s on 16 vCPUs (AMD EPYC).", "Together these used 8.5 vCPU-minutes."]}}